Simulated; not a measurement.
{"formula": "LaOS", "space_group": "Cmce", "property": "Raman spectrum", "method": {"name": "harmonic modes at Γ, from force constants, Born charges and Raman tensors by perturbation theory in r²SCAN, with Placzek's formula for a powder's areas at 532 nm and 300 K, off resonance", "program": "The DFT code, with our own scripts for the modes, their symmetries and their areas", "known_error": "In our tests on 40 insulators, half of 110 measured Raman lines were met within 1.4%, and nine in ten within 7%; the line of largest area was the one that is measured strongest in 8 of 10 crystals (whose spectra we took from memory), and no efficiency was set against a measured one."}, "notes": ["Strongest means of largest area. Widths aren't calculated, and a narrow line may stand taller.", "Only a few kinds of bond are examined in naming a mode's motion, so it may also stretch others.", "The remaining notes are on the crystal's structure and ground state.", "The gap in r²SCAN is typically 20 to 30% too narrow, by our tests."], "caution": "Some of these results are doubtful; see the notes after them.", "structure": {"cell": {"a": 13.27, "b": 5.95, "c": 5.945}, "sites": [["La", "8d", 0.1612, 0, 0], ["O", "8e", 0.25, 0.2442, 0.25], ["S", "8f", 0, 0.1247, 0.625]], "relaxed_in": "r²SCAN", "starting_structure": "a calculated one from the Materials Project"}, "values": {"lines_allowed_by_symmetry": 18, "strongest_line_cm-1": 482, "strongest_line_percent_of_area": 45, "strongest_line_efficiency_1e-9_per_cm_per_sr": 890, "total_efficiency_1e-9_per_cm_per_sr": 2000, "lines": [{"frequency_cm-1": 106, "symmetry": "B3g", "area_percent_of_strongest": "<1", "kinetic_energy_and_motion": "S 79%, La 20%; turns S₂ groups"}, {"frequency_cm-1": 111, "symmetry": "B1g", "area_percent_of_strongest": "<1", "kinetic_energy_and_motion": "La 97%"}, {"frequency_cm-1": 124, "symmetry": "B2g", "area_percent_of_strongest": 1, "kinetic_energy_and_motion": "La 100%"}, {"frequency_cm-1": 125, "symmetry": "B1g", "area_percent_of_strongest": 1, "kinetic_energy_and_motion": "La 100%"}, {"frequency_cm-1": 142, "symmetry": "B3g", "area_percent_of_strongest": "<1", "kinetic_energy_and_motion": "La 80%, S 20%"}, {"frequency_cm-1": 192, "symmetry": "B2g", "area_percent_of_strongest": 3, "kinetic_energy_and_motion": "S 52%, La 48%"}, {"frequency_cm-1": 195, "symmetry": "B1g", "area_percent_of_strongest": 7, "kinetic_energy_and_motion": "S 90%; turns S₂ groups"}, {"frequency_cm-1": 202, "symmetry": "Ag", "area_percent_of_strongest": 1, "kinetic_energy_and_motion": "La 98%"}, {"frequency_cm-1": 212, "symmetry": "B2g", "area_percent_of_strongest": 5, "kinetic_energy_and_motion": "La 52%, S 48%"}, {"frequency_cm-1": 243, "symmetry": "Ag", "area_percent_of_strongest": 6, "kinetic_energy_and_motion": "S 95%; turns S₂ groups"}, {"frequency_cm-1": 264, "symmetry": "Ag", "area_percent_of_strongest": "<1", "kinetic_energy_and_motion": "O 93%; stretches La–O"}, {"frequency_cm-1": 278, "symmetry": "B1g", "area_percent_of_strongest": 1, "kinetic_energy_and_motion": "O 92%; stretches La–O"}, {"frequency_cm-1": 292, "symmetry": "B3g", "area_percent_of_strongest": 21, "kinetic_energy_and_motion": "O 100%; stretches La–O"}, {"frequency_cm-1": 398, "symmetry": "B2g", "area_percent_of_strongest": 12, "kinetic_energy_and_motion": "O 100%; stretches La–O"}, {"frequency_cm-1": 399, "symmetry": "B1g", "area_percent_of_strongest": 11, "kinetic_energy_and_motion": "O 100%; stretches La–O"}, {"frequency_cm-1": 482, "symmetry": "Ag", "area_percent_of_strongest": 100, "kinetic_energy_and_motion": "S 100%; stretches S–S"}, {"frequency_cm-1": 498, "symmetry": "B3g", "area_percent_of_strongest": 49, "kinetic_energy_and_motion": "S 96%; stretches S–S"}, {"frequency_cm-1": 503, "symmetry": "B3g", "area_percent_of_strongest": 1, "kinetic_energy_and_motion": "O 94%; stretches La–O"}], "optical_modes_by_where_symmetry_allows_them": {"Raman": "4Ag + 5B1g + 4B2g + 5B3g", "infrared": "5B1u + 4B2u + 3B3u", "neither Raman nor infrared": "3Au"}, "mean_electronic_permittivity": 5.32}, "ground_state": {"method": "r²SCAN", "program": "dft", "energy_above_hull_meV_per_atom": 0, "magnetic_order": "none"}, "notes_on_the_results": {"notes": ["In the vibration at 482 cm⁻¹, with the largest move of an atom taken as 0.1 Å, the first-order changes of length include +0.20 Å for S–S (2.10 Å long) and −0.03 Å for La–S (3.18 Å long).", "With a least direct gap of only 2.36 eV in r²SCAN, the Raman strengths are rough, and in our test a gap of 1.2 eV gave ZnO the wrong strongest line. They grow fast as a gap narrows, so any error in the gap shows in them, and a laser of 2.33 eV that is near the real gap, or above it, gives other strengths, by resonance.", "A separate calculation of its harmonic spectrum, by frozen waves, found no imaginary mode at its own wavevectors.", "The remaining notes are on the crystal's structure and ground state.", "The crystal's relaxation began in space group Pbcm with 24 atoms in the primitive cell, and ended within 0.03 Å of the higher symmetry of space group Cmce."]}, "run_times": {"this_property": ["r²SCAN DFPT Γ-point phonons, permittivity and Born charges with their ground state (12 atoms, 64 k-points, further k-points of its own for the field's response): 33 s on 16 vCPUs (AMD EPYC).", "r²SCAN DFPT Raman tensors and χ⁽²⁾ with their ground state (12 atoms, 4×4×4 k-mesh, 6×6×6 k-mesh for the density and further k-points of its own for the field's response): 2.9 min on 16 vCPUs (Intel Xeon).", "Together these used 54 vCPU-minutes."]}}